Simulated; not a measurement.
{"material": "amorphous Zn₆₆Hf₁₇Sn₁₇ oxide", "nominal_atomic_percent": {"Hf": 7.26, "O": 57.26, "Sn": 7.26, "Zn": 28.21}, "how_its_cells_were_made": "The learned potential PET-MAD-S 1.6 cooled 6 melts of about 99 atoms (starting temperature 2600 to 2900 K) at 56 to 170 K/ps, with its pressure corrected to DFT's, to 45% of their starting temperature, and then to 300 K in a few ps. VASP, in r²SCAN+rVV10 without spin, then relaxed each glass's atoms and volume at 0 K. Springs kept the hot anions from pairing. So fast a quench leaves more disorder than a real glass has, and the composition may really crystallise or unmix.", "cell": "Number 2 of 6. One cell's values scatter about the glass's.", "atoms_in_the_cell": {"Hf": 7, "O": 55, "Sn": 7, "Zn": 27}, "structure": {"method": "A learned potential's quench, last relaxed in r²SCAN+rVV10 by our DFT code.", "cubic_cell_side_angstrom": 10.688, "positions_angstrom": {"Hf": [[0.27, 10.4, 9.35], [6.32, 5.17, 0.01], [2.66, 4.18, 10.24], [3.92, 9.43, 10.37], [7.01, 8.42, 1.38], [7.57, 0.3, 9.86], [8.01, 4.25, 2.47]], "O": [[6.2, 3.79, 1.51], [0.61, 1.55, 4.83], [3.71, 3.05, 8.73], [9.41, 1.22, 10.09], [2.43, 0.08, 9.76], [6.6, 6.43, 1.71], [3.9, 5.72, 3.03], [6.3, 2.86, 6.53], [8.71, 1.88, 7.22], [5.59, 7.4, 4.97], [1.37, 3.83, 6.85], [6.46, 9.19, 3.12], [10.65, 6.98, 10.67], [4.36, 5.56, 10.64], [5.69, 1.22, 3.1], [2.35, 7.92, 5.82], [0.61, 1.25, 8.07], [1.3, 2.79, 10.24], [7.26, 8.66, 7.15], [0.37, 9.4, 3.29], [5.56, 10.47, 5.65], [0.89, 8.81, 8.33], [4.45, 8.74, 8.54], [2.52, 8.02, 0.02], [6.89, 4.78, 4.12], [9.02, 4.76, 6.1], [4.1, 0.3, 1.05], [4.61, 8.31, 1.4], [10.45, 9.8, 6.24], [3.77, 2.79, 4.6], [9.53, 4.28, 8.72], [8.43, 4.78, 0.53], [7.94, 10.63, 1.25], [8.07, 10.63, 4.82], [1.59, 7.3, 2.56], [0.75, 1.46, 2.01], [0.24, 9.92, 0.58], [3.08, 0.38, 6.77], [1.34, 3.98, 3.62], [6.31, 0.61, 8.2], [8.68, 7.89, 5.16], [9.52, 5.39, 3.12], [8.86, 8.04, 1.89], [6.69, 4.22, 8.9], [1.91, 5.22, 1.09], [3.09, 10.19, 3.82], [7.34, 6.86, 9.83], [8.75, 2.42, 2.77], [6.3, 9.39, 10.36], [4.42, 5.24, 6.37], [6.27, 1.78, 10.4], [9.79, 6.73, 7.96], [3.49, 2.94, 1.22], [2.0, 5.49, 8.87], [9.03, 9.65, 8.93]], "Sn": [[3.31, 6.71, 1.39], [6.79, 8.94, 5.14], [9.29, 8.51, 7.26], [5.24, 1.99, 1.36], [7.94, 3.73, 7.37], [9.19, 5.99, 9.81], [0.07, 8.26, 1.58]], "Zn": [[2.52, 1.58, 8.22], [10.39, 2.66, 9.22], [3.03, 4.61, 7.4], [4.05, 0.89, 4.96], [10.68, 5.05, 7.15], [9.63, 9.54, 4.46], [4.67, 9.98, 2.73], [7.1, 1.01, 6.34], [0.68, 5.45, 2.62], [2.03, 8.48, 4.07], [1.43, 0.4, 3.46], [5.56, 2.5, 8.56], [9.75, 0.8, 1.32], [5.71, 6.23, 3.45], [1.86, 9.53, 6.76], [6.31, 8.14, 8.73], [2.18, 1.36, 0.7], [10.6, 2.71, 3.34], [10.3, 1.17, 6.39], [7.55, 0.71, 3.08], [8.54, 6.0, 4.74], [3.18, 3.89, 2.95], [5.3, 3.94, 5.25], [1.9, 3.02, 5.26], [4.77, 10.28, 7.43], [3.94, 6.96, 5.85], [1.44, 7.24, 9.26]]}}, "density": {"method": "The volume that VASP's r²SCAN+rVV10 gave after the learned potential's quench.", "known_error": "It was 4% from the measured density (root mean square) in 45 oxide glasses and dense films.", "g_per_cm3": 6.43}, "thermal_conductivity": {"method": "Calculated by the harmonic theory of Allen and Feldman, in r²SCAN+rVV10 without spin, by our plane-wave PAW DFT code. That relaxed the cell's atoms again at its volume, to 0.003 eV/Å, and found its force constants by perturbation theory, at 500 eV and Γ. They were interpolated to 4×4×4 wavevectors, with the long-ranged forces of the Born charges. A mode's diffusivity sums its couplings to the others by the heat flux, and we gave that sum's delta function a Gaussian's standard deviation of 0.99 meV, which is four spacings of the lower half of the modes. The modes have Bose–Einstein statistics, and the structure is frozen at every temperature. Anharmonicity, the long free paths of sound waves, any electrons' heat and a film's interfaces are left out.", "known_error": "It usually reads low, and it failed its check on films. For about 55 bulk oxide glasses at room temperature, it gave a median 0.8 of the measured value, and 0.65 to 1.1 for eight in ten. About a quarter of those were measured as diffusivities, which we multiplied by our own heat capacities. For 19 oxide and nitride films the median was 0.8 too, but that range was 0.5 to 1.6, and it predicted the changes between one laboratory's films no better than assuming none. In–Zn and In–Ga–Zn oxides read 0.45 to 0.75, and no oxide of Hf or Zr could be checked. Other temperatures are nearly unchecked, and the cold values can be much lower still, as Si₃N₄'s was at 100 K.", "at_300_k_w_per_m_k": 0.721, "along_x_y_and_z_at_300_k_w_per_m_k": [0.713, 0.745, 0.705], "by_temperature_w_per_m_k": {"100 K": 0.415, "150 K": 0.538, "200 K": 0.622, "250 K": 0.68, "300 K": 0.721, "400 K": 0.77, "500 K": 0.798, "600 K": 0.814}}, "dielectric_response": {"method": "Perturbation theory in r²SCAN+rVV10 by our DFT code, on a shifted 2×2×2 mesh, with the ions' part from the harmonic modes at Γ. One soft mode can dominate that part in a cell.", "known_error": "These weren't themselves checked against measurements. In 356 oxide cells both constants were a median 2% above those of a method in VASP, whose static constant erred by about 25% against measured oxides. That one was 1.6 to 1.8 times too high for five of nine films with much La or Zr, and only 0.4 to 0.6 of the four highest measured constants, those of Nb₂O₅, SrTa₂O₆, LaLuO₃ and a bismuth borate.", "electronic_dielectric_constant": 4.05, "static_dielectric_constant": 13.0, "mean_born_charges_e": {"Hf": 4.72, "O": -2.14, "Sn": 3.91, "Zn": 2.12}}, "notes_on_the_results": {"remarks": ["1 of the 6 melts showed Bragg peaks at first, and ended amorphous only when cooled again, faster."]}, "run_times": ["r²SCAN+rVV10 relaxation, perturbation theory with a field and Allen–Feldman sums in our DFT code (96 atoms): 600 s on 16 vCPUs (AMD EPYC)."]}